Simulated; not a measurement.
{"material": "amorphous SiO₂/largely crystalline HfO₂ with an oxide layer of 75% Ge and 25% Mg", "family": "dipole layers between amorphous silica and largely crystalline hafnia", "design": {"dopant": "Mg", "codopant": "Ge", "share": 75}, "added_cations_1e14_per_cm2": {"Ge": 5.44, "Mg": 1.81}, "method": "Learned potentials made this structure. NEP89 quenched the two films, and PET-MAD relaxed them, and then, with every mass set to 25 u, melted the middle of the stack at 5000 K, held it at 3200 K for 4.5 ps, cooled it to 1400 K in 9 ps and then to 100 K, and relaxed it. r²SCAN at 500 eV (PAW, Γ point, dipole correction) then relaxed it for up to 12 steps, towards 0.12 eV/Å. Atoms tagged 0 stayed where the potentials put them, and those tagged 2 moved as one body. The undoped stacks' and crystalline oxides' values were calculated beforehand in the DFT code, with the same PAW files. A threshold shift is the vacuum step of a blank, which is the same stack with a layer of HfO₂, less this stack's.", "check_against_measurements": "This method missed its check: for six elements, differences between mean shifts were 0.32 V off, where 0.25 was allowed and predicting no change gives 0.44. That supports a large change's direction, and not its size. The other quantities are unchecked. No measured shift was compared for Ge.", "limits": "There is no silicon channel, gate metal or fixed charge, and the layer was put at the interface by hand. The potentials have no explicit long-range electrostatics. PET-MAD's energies favour large dipoles more than r²SCAN's do, so it probably exaggerates differences between layers. The slab's free faces can set its gap. The melt's height is fixed by an assumed volume for each oxide, which the added thickness mostly repeats.", "note": "This is one small glass. Its step scatters from glass to glass by 0.6 to 1.2 V, depending on the layer, so only the mean of many is a prediction. A state's shares are as the DFT code divides it among the atoms, and another division would give other shares.", "zero_of_the_shifts": "The blank only adds HfO₂ to HfO₂, which should shift nothing, yet its vacuum step lies 0.26 ± 0.05 V from that of the stack with no layer, for an unknown cause. So the zero of these shifts is unsure by about that much, and those from the blank were mostly more negative than the measured ones. This layer's mean shift is negative from the blank and positive from the stack with no layer, so the calculation doesn't show which way it moves a threshold.", "threshold_shift_of_all_cells_V": {"mean": -0.193, "standard_error": 0.07, "cells": 127, "mean_from_the_stack_with_no_layer": 0.063}, "r2SCAN": {"vacuum_step_hafnia_less_silica_eV": -1.548, "slab_gap_eV": 4.283, "highest_filled_state_shares": {"O": 0.96, "Si": 0.0, "Hf": 0.02, "Mg": 0.0, "Ge": 0.02}, "lowest_empty_state_shares": {"O": 0.41, "Si": 0.0, "Hf": 0.57, "Mg": 0.0, "Ge": 0.02}, "threshold_shift_V": 0.153, "largest_force_left_eV_per_angstrom": 0.06, "dopants": {"Ge": {"effective_coordination_number": 4.06, "oxygen_bond_angstrom": 1.769, "share_of_its_oxygens_on_Si": 0.22, "share_of_its_oxygens_on_Hf": 0.74}, "Mg": {"effective_coordination_number": 4.68, "oxygen_bond_angstrom": 2.087, "share_of_its_oxygens_on_Si": 0.4, "share_of_its_oxygens_on_Hf": 0.6}}, "Si_O_Si_bridges": 44, "oxygens_on_one_Si": 8, "O_O_bonds": 0}, "structure_from_the_learned_potentials": {"cell_angstrom": [10.5, 10.5, 29.0], "elements": "O O Si O Si O O O O O Si Si O O O O O O O Si O O Si O O O O O Si O O O O Si O Si O Si O O Si O O O Si O O O Si O Si Si Si Si Si O O O O O O O O O Si Si Si Si O Si O Si O O O Hf O O O O O O O Hf Hf O O O O O Hf Hf O O O O O O Hf Hf O O Hf O Hf O O Hf Hf O Hf Hf O O Hf O Hf O O Hf O O O O O O Hf O Hf O O Hf O O O Hf O Hf Hf O O Hf Hf O Mg Ge O O O O O O O O Ge Ge Ge O Ge Ge O O O Mg O O", "tags": "1110110010000111110001001100101010111010100110110100000000110000011111112122121211122221112122111121111112211221122212222121222211221112112221121111111111111111111111", "positions_angstrom": [[0.846, 5.713, 11.768], [10.228, 4.677, 9.598], [2.356, 0.342, 9.519], [2.556, 7.418, 8.772], [9.509, 0.966, 12.203], [4.351, 7.425, 14.156], [2.048, 0.667, 7.945], [3.734, 3.728, 6.011], [1.449, 9.564, 9.927], [0.396, 8.59, 7.727], [4.088, 7.032, 8.422], [5.14, 9.681, 6.893], [4.251, 5.845, 7.334], [0.45, 1.517, 12.654], [3.865, 10.429, 10.0], [7.349, 4.145, 12.652], [0.127, 7.324, 9.908], [1.832, 8.279, 15.363], [7.866, 5.01, 7.622], [4.957, 4.532, 6.696], [5.914, 10.472, 8.094], [8.253, 10.478, 9.283], [1.022, 4.642, 8.585], [4.654, 8.32, 7.632], [6.639, 1.657, 10.698], [6.228, 9.134, 10.284], [7.579, 8.41, 7.923], [7.849, 2.363, 8.362], [5.703, 2.569, 15.501], [9.134, 9.117, 5.851], [2.988, 1.17, 12.727], [1.551, 3.405, 7.673], [7.094, 4.376, 10.003], [1.189, 8.236, 9.076], [5.13, 10.431, 12.409], [10.195, 5.961, 10.645], [4.194, 8.218, 11.504], [7.139, 3.821, 8.442], [3.553, 5.687, 11.802], [9.204, 5.132, 5.479], [2.208, 4.947, 11.324], [6.347, 9.361, 5.817], [3.873, 10.435, 6.22], [2.234, 4.862, 9.679], [4.854, 9.62, 11.015], [7.524, 7.031, 5.736], [6.154, 6.24, 11.816], [9.212, 1.738, 10.81], [2.306, 0.413, 6.361], [1.861, 1.607, 10.382], [7.704, 5.474, 6.074], [7.001, 9.549, 8.917], [0.225, 5.644, 5.867], [2.143, 3.384, 6.131], [7.676, 8.526, 6.298], [5.615, 3.677, 7.913], [6.231, 4.824, 5.667], [2.024, 1.841, 5.628], [4.911, 6.542, 9.683], [8.33, 1.252, 13.384], [0.423, 7.21, 5.411], [0.58, 5.734, 7.461], [1.295, 9.807, 5.696], [1.266, 4.502, 5.302], [0.193, 8.676, 6.136], [4.692, 6.699, 11.281], [7.322, 5.213, 11.35], [7.93, 1.488, 9.788], [8.725, 6.016, 11.308], [4.226, 0.638, 13.571], [2.157, 3.529, 12.076], [1.837, 1.966, 11.963], [9.243, 6.886, 21.863], [4.455, 2.662, 16.534], [7.494, 9.639, 23.636], [5.746, 8.35, 23.257], [7.34, 8.212, 19.805], [2.248, 4.366, 21.673], [2.226, 2.029, 15.31], [3.997, 1.956, 23.695], [7.206, 6.506, 14.615], [3.749, 10.344, 14.909], [9.329, 8.006, 18.191], [9.25, 3.108, 23.261], [0.495, 0.522, 22.162], [5.751, 4.358, 21.676], [0.499, 1.956, 23.69], [6.989, 1.819, 16.07], [0.528, 10.496, 19.858], [8.885, 2.699, 18.492], [9.244, 8.351, 23.255], [9.136, 9.511, 19.518], [3.991, 9.64, 23.631], [7.495, 7.199, 23.683], [4.057, 0.27, 20.038], [3.981, 3.121, 19.921], [2.351, 2.599, 18.082], [6.785, 9.4, 14.224], [7.495, 5.767, 22.157], [7.517, 1.38, 17.953], [7.487, 0.284, 19.998], [1.434, 8.31, 18.203], [5.736, 9.459, 19.552], [3.956, 5.663, 20.043], [0.166, 8.514, 16.51], [3.992, 7.201, 23.683], [3.995, 4.396, 23.628], [2.171, 4.126, 19.579], [2.325, 9.54, 19.307], [0.491, 9.642, 23.627], [3.994, 5.769, 22.157], [5.968, 7.896, 15.231], [7.542, 5.323, 20.007], [7.499, 1.954, 23.698], [3.996, 0.522, 22.169], [0.497, 4.397, 23.624], [7.612, 6.885, 18.313], [5.749, 9.609, 21.678], [2.246, 6.889, 21.859], [5.75, 3.104, 23.263], [2.248, 1.636, 21.874], [0.797, 0.08, 16.556], [5.745, 6.883, 21.866], [5.69, 5.848, 18.225], [2.243, 9.612, 21.673], [9.248, 4.361, 21.673], [2.248, 3.108, 23.259], [5.748, 1.633, 21.881], [4.241, 1.722, 18.466], [8.826, 5.288, 17.78], [9.246, 1.637, 21.877], [7.497, 0.52, 22.17], [0.523, 2.975, 19.786], [0.55, 5.508, 20.002], [5.749, 0.235, 18.045], [2.244, 8.353, 23.252], [6.128, 2.743, 18.694], [5.641, 4.39, 19.65], [0.494, 5.771, 22.151], [7.5, 4.395, 23.631], [9.239, 9.612, 21.676], [9.474, 4.271, 19.569], [2.435, 3.74, 16.291], [0.496, 7.201, 23.679], [6.716, 2.086, 12.54], [2.398, 0.416, 15.996], [9.34, 9.301, 15.21], [8.881, 4.254, 15.031], [5.278, 1.856, 14.024], [9.326, 9.833, 12.369], [6.665, 8.087, 17.097], [9.114, 0.167, 17.934], [2.859, 5.23, 17.893], [4.09, 8.191, 19.203], [3.019, 7.027, 15.221], [7.402, 4.828, 14.345], [4.017, 6.579, 18.3], [3.092, 0.124, 17.664], [8.413, 9.917, 13.933], [9.804, 5.071, 16.296], [10.304, 6.633, 15.877], [5.999, 4.094, 15.055], [0.492, 3.91, 16.797], [0.218, 1.612, 18.266], [2.604, 5.33, 15.102], [4.133, 7.284, 16.64]]}, "structure_after_r2SCAN": {"cell_angstrom": [10.5, 10.5, 29.0], "elements": "O O Si O Si O O O O O Si Si O O O O O O O Si O O Si O O O O O Si O O O O Si O Si O Si O O Si O O O Si O O O Si O Si Si Si Si Si O O O O O O O O O Si Si Si Si O Si O Si O O O Hf O O O O O O O Hf Hf O O O O O Hf Hf O O O O O O Hf Hf O O Hf O Hf O O Hf Hf O Hf Hf O O Hf O Hf O O Hf O O O O O O Hf O Hf O O Hf O O O Hf O Hf Hf O O Hf Hf O Mg Ge O O O O O O O O Ge Ge Ge O Ge Ge O O O Mg O O", "tags": "1110110010000111110001001100101010111010100110110100000000110000011111112122121211122221112122111121111112211221122212222121222211221112112221121111111111111111111111", "positions_angstrom": [[0.803, 5.619, 11.78], [10.216, 4.669, 9.582], [2.382, 0.335, 9.504], [2.556, 7.418, 8.772], [9.645, 0.986, 12.11], [4.678, 7.413, 14.019], [2.048, 0.667, 7.945], [3.734, 3.728, 6.011], [1.463, 9.57, 9.923], [0.396, 8.59, 7.727], [4.088, 7.032, 8.422], [5.14, 9.681, 6.893], [4.251, 5.845, 7.334], [0.573, 1.532, 12.604], [3.899, 10.42, 9.943], [7.468, 4.236, 12.61], [0.174, 7.308, 9.928], [2.128, 8.267, 15.136], [7.866, 5.01, 7.622], [4.957, 4.532, 6.696], [5.914, 10.472, 8.094], [8.265, 10.466, 9.279], [1.022, 4.642, 8.585], [4.654, 8.32, 7.632], [6.708, 1.68, 10.675], [6.238, 9.075, 10.251], [7.579, 8.41, 7.923], [7.849, 2.363, 8.362], [5.993, 2.541, 15.353], [9.134, 9.117, 5.851], [3.14, 1.141, 12.655], [1.551, 3.405, 7.673], [7.088, 4.398, 9.994], [1.189, 8.236, 9.076], [5.282, 10.42, 12.304], [10.198, 5.948, 10.632], [4.163, 8.252, 11.475], [7.139, 3.821, 8.442], [3.509, 5.765, 11.814], [9.204, 5.132, 5.479], [2.214, 4.947, 11.333], [6.347, 9.361, 5.817], [3.873, 10.435, 6.22], [2.224, 4.862, 9.689], [4.878, 9.61, 10.96], [7.524, 7.031, 5.736], [6.15, 6.265, 11.812], [9.302, 1.767, 10.734], [2.306, 0.413, 6.361], [1.945, 1.622, 10.358], [7.704, 5.474, 6.074], [7.001, 9.549, 8.917], [0.225, 5.644, 5.867], [2.143, 3.384, 6.131], [7.676, 8.526, 6.298], [5.615, 3.677, 7.913], [6.231, 4.824, 5.667], [2.024, 1.841, 5.628], [4.896, 6.544, 9.695], [8.482, 1.272, 13.298], [0.423, 7.21, 5.411], [0.58, 5.734, 7.461], [1.295, 9.807, 5.696], [1.266, 4.502, 5.302], [0.193, 8.676, 6.136], [4.681, 6.735, 11.294], [7.331, 5.278, 11.306], [7.986, 1.486, 9.762], [8.714, 6.105, 11.238], [4.433, 0.662, 13.454], [2.298, 3.525, 12.074], [1.975, 1.965, 11.939], [9.621, 6.762, 21.599], [4.761, 2.612, 16.387], [7.872, 9.515, 23.373], [6.124, 8.226, 22.993], [7.753, 8.079, 19.652], [2.626, 4.242, 21.409], [2.558, 1.993, 15.117], [4.375, 1.832, 23.432], [7.426, 6.54, 14.807], [4.06, 10.31, 14.787], [9.58, 7.922, 17.866], [9.628, 2.983, 22.997], [0.873, 0.398, 21.899], [6.129, 4.234, 21.412], [0.877, 1.832, 23.426], [7.289, 1.768, 15.856], [0.885, 10.444, 19.651], [9.253, 2.615, 18.22], [9.622, 8.227, 22.992], [9.515, 9.394, 19.264], [4.369, 9.516, 23.367], [7.873, 7.074, 23.42], [4.44, 0.141, 19.78], [4.341, 3.041, 19.676], [2.669, 2.523, 17.856], [6.954, 9.428, 14.181], [7.873, 5.643, 21.893], [7.886, 1.285, 17.718], [7.857, 0.153, 19.699], [1.646, 8.304, 18.008], [6.125, 9.308, 19.187], [4.321, 5.56, 19.794], [0.433, 8.503, 16.271], [4.37, 7.076, 23.419], [4.373, 4.271, 23.365], [2.514, 4.027, 19.334], [2.67, 9.439, 19.109], [0.869, 9.517, 23.364], [4.372, 5.645, 21.893], [6.141, 7.968, 15.251], [7.9, 5.236, 19.738], [7.877, 1.83, 23.434], [4.374, 0.398, 21.905], [0.875, 4.273, 23.36], [7.914, 6.802, 18.128], [6.127, 9.485, 21.414], [2.624, 6.764, 21.595], [6.128, 2.98, 23.0], [2.626, 1.512, 21.611], [1.077, 0.054, 16.291], [6.123, 6.758, 21.603], [6.018, 5.741, 17.948], [2.621, 9.488, 21.409], [9.626, 4.237, 21.41], [2.626, 2.984, 22.995], [6.126, 1.509, 21.618], [4.583, 1.623, 18.263], [9.158, 5.239, 17.53], [9.624, 1.513, 21.613], [7.875, 0.395, 21.906], [0.863, 2.89, 19.555], [0.914, 5.42, 19.724], [6.079, 0.199, 17.776], [2.622, 8.228, 22.988], [6.51, 2.631, 18.491], [6.005, 4.281, 19.391], [0.872, 5.647, 21.887], [7.878, 4.271, 23.368], [9.617, 9.488, 21.413], [9.835, 4.19, 19.297], [2.76, 3.707, 16.078], [0.874, 7.077, 23.415], [6.915, 2.205, 12.459], [2.692, 0.385, 15.817], [9.527, 9.286, 15.047], [9.172, 4.293, 14.797], [5.482, 1.896, 13.882], [9.454, 9.855, 12.245], [6.737, 8.191, 17.238], [9.486, 0.056, 17.691], [3.193, 5.154, 17.664], [4.383, 8.082, 19.004], [3.287, 6.995, 15.01], [7.635, 4.9, 14.301], [4.352, 6.484, 18.1], [3.377, 0.052, 17.47], [8.565, 9.938, 13.817], [10.141, 5.07, 16.054], [10.647, 6.617, 15.595], [6.278, 4.09, 15.004], [0.827, 3.913, 16.566], [0.573, 1.511, 18.059], [2.91, 5.299, 14.885], [4.376, 7.253, 16.463]]}, "run_times": ["melt and quench of 2 cells with the learned potential PET-MAD, 64 runs (166 atoms): 1,960 to 6,501 s each on 4 vCPUs (AMD EPYC, Intel Xeon).", "r²SCAN relaxation, 128 runs (166 atoms): 92 to 930 s each on 16 vCPUs (AMD EPYC, Intel Xeon).", "HSE06 single point, 4 runs (166 atoms): 463 to 975 s each on 16 vCPUs (AMD EPYC, Intel Xeon)."]}